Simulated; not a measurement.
{"title": "Ge dissolved in PtAl₂", "series": ["Ge in intermetallic compounds, on a host atom's site", "Guests in PtAl₂, on the Al site", "Guests in PtAl₂, on the Pt site"], "method": "Plane-wave PAW DFT in our DFT code, in a neutral periodic cell of the ideal crystal, of fixed size, at 0 K, with no zero-point energy or spin–orbit coupling. The learned potential PET-OMat-S 1.0 proposed starting structures, and gives none of the values. r²SCAN relaxed them with quicker settings: a 2×2×2 k-mesh, a smearing of 0.2 eV, coarser grids, larger cores for a host's late metals, and plane waves that fade out around 390 eV. r²SCAN's energies are single points at those structures, on a 6×6×6 mesh (interpolated from a coarser one) with that cutoff at 570 eV and a search for lower electronic and magnetic states, and are extrapolated from a smearing of 0.1 eV to none. PBEsol, RPBE and optB86b-vdW gave single points on the coarse mesh, with spin only where r²SCAN has moments and with those structures stretched to each one's own lattice, and take r²SCAN's correction for the mesh.", "definitions": "A solution energy is that of putting one guest atom in the crystal, and is positive where that costs energy. The guest comes from diamond-cubic Ge. A removed host atom goes to a reservoir at either of two limits. Each is where the host meets that pure element (face-centred cubic Pt; face-centred cubic Al) or, if that comes first, where the other element's vacancies cost nothing. Each method has its own limits, which are named as in r²SCAN. These are outer bounds, which ignore antisites, the host's other compounds and any that the guest would form. A relaxation volume is by how much the defect would swell a free crystal, from the cell's pressure. The strain energy is roughly what that swelling would take off the solution energy, and hasn't been taken off. A route's highest saddle includes the making of any vacancy, and so is its activation energy in equilibrium, along its easiest direction. Routes and sites that aren't listed aren't compared, and may be lower.", "known_errors": "These solution energies haven't been checked against measurements. In compounds, activation energies were on average 51% off the measured ones, and 9 of 10 were too high. That misses our mark for the values. In tests, a final mesh 1.6 times as dense moved 9 solution energies by 0.03 eV on average (0.9% of their size, and 0.06 eV at most). Cells of twice the size moved 15 solution energies by 0.05 eV on average (1.4% of their size, and 0.19 eV at most). VASP in our DFT code's place moved 9 solution energies by 0.01 eV on average (0.3% of their size, and 0.03 eV at most).", "host": {"name": "PtAl₂", "structure": "fluorite", "space_group": "Fm-3m (225)", "r²SCAN lattice constants, Å": [5.906, 5.906, 5.906], "r²SCAN bulk modulus, GPa": 141, "supercell": "96 sites, at least 11.81 Å from their images", "formation energy, eV per atom": {"r²SCAN": -0.97, "PBEsol": -0.87, "RPBE": -0.88, "optB86b-vdW": -0.88}, "r²SCAN mean Bader charges, e": {"Pt": -4.03, "Al": 2.02}, "r²SCAN chemical potentials, in eV from the pure elements'": {"Pt-rich": {"Pt": 0.0, "Al": -1.45}, "Al-rich": {"Pt": -2.9, "Al": 0.0}}}, "sites": {"on the Pt site": {"solution energy, eV": {"against pure Pt": {"r²SCAN": 2.06, "PBEsol": 1.85, "RPBE": 2.01, "optB86b-vdW": 1.93}, "Pt-rich": {"r²SCAN": 2.06, "PBEsol": 1.85, "RPBE": 2.01, "optB86b-vdW": 1.93}, "Al-rich": {"r²SCAN": -0.84, "PBEsol": -0.75, "RPBE": -0.63, "optB86b-vdW": -0.72}}, "agreement": "r²SCAN, PBEsol, RPBE and optB86b-vdW put its value against pure Pt from 1.85 to 2.06 eV, a spread of 10% of r²SCAN's value.", "in r²SCAN": {"guest's nearest atoms' distances, Å": {"Al": [2.63, 2.63, 2.63, 2.63, 2.63, 2.63, 2.63, 2.63]}, "guest's Bader charge, e": -2.77, "guest's Bader volume, Å³": 32.9, "guest's moment, μB": 0.0, "relaxation volume, Å³": 2.7, "those distances in the perfect crystal, Å": {"Al": [2.56, 2.56, 2.56, 2.56, 2.56, 2.56, 2.56, 2.56]}, "guest's distance from the site, Å": 0.0, "largest move of a host atom, Å": 0.08, "strain energy of the fixed cell, eV": 0.0, "atoms around the guest (x y z from it, Å)": "Al -1.52 -1.52 -1.52; Al -1.52 -1.52 1.52; Al 1.52 -1.52 1.52; Al 1.52 -1.52 -1.52; Al -1.52 1.52 -1.52; Al 1.52 1.52 -1.52; Al 1.52 1.52 1.52; Al -1.52 1.52 1.52"}}, "on the Al site": {"solution energy, eV": {"against pure Al": {"r²SCAN": 0.8, "PBEsol": 0.59, "RPBE": 0.72, "optB86b-vdW": 0.73}, "Pt-rich": {"r²SCAN": -0.65, "PBEsol": -0.71, "RPBE": -0.6, "optB86b-vdW": -0.59}, "Al-rich": {"r²SCAN": 0.8, "PBEsol": 0.59, "RPBE": 0.72, "optB86b-vdW": 0.73}}, "agreement": "r²SCAN, PBEsol, RPBE and optB86b-vdW put its value against pure Al from 0.59 to 0.80 eV, a spread of 26% of r²SCAN's value.", "in r²SCAN": {"guest's nearest atoms' distances, Å": {"Pt": [2.56, 2.56, 2.56, 2.56], "Al": [2.96, 2.96, 2.96, 2.96, 2.96, 2.96]}, "guest's Bader charge, e": 0.28, "guest's Bader volume, Å³": 16.8, "guest's moment, μB": 0.0, "relaxation volume, Å³": 0.2, "those distances in the perfect crystal, Å": {"Pt": [2.56, 2.56, 2.56, 2.56], "Al": [2.95, 2.95, 2.95, 2.95, 2.95, 2.95]}, "guest's distance from the site, Å": 0.0, "largest move of a host atom, Å": 0.02, "strain energy of the fixed cell, eV": 0.0, "atoms around the guest (x y z from it, Å)": "Pt -1.48 -1.48 1.48; Pt 1.48 -1.48 -1.48; Pt 1.48 1.48 1.48; Pt -1.47 1.48 -1.48; Al -2.96 0.00 0.00; Al 0.00 0.00 -2.96; Al 0.00 -2.96 0.00; Al 2.96 0.00 0.00; Al 0.00 2.96 0.00; Al 0.00 0.00 2.96"}}}, "compared": {"Pt-rich": {"lowest of these sites": {"r²SCAN": "Al site", "PBEsol": "Al site", "RPBE": "Al site", "optB86b-vdW": "Al site"}, "each route's highest saddle over the guest on its lowest site, eV": {"by Al vacancies": {"r²SCAN": 2.13, "PBEsol": 2.24, "RPBE": 1.73, "optB86b-vdW": 1.96}}}, "Al-rich": {"lowest of these sites": {"r²SCAN": "Pt site", "PBEsol": "Pt site", "RPBE": "Pt site", "optB86b-vdW": "Pt site"}, "each route's highest saddle over the guest on its lowest site, eV": {"by Al vacancies": {"r²SCAN": 5.23, "PBEsol": 4.88, "RPBE": 4.4, "optB86b-vdW": 4.74}}}}, "run_times": ["r²SCAN relaxation of the perfect supercell, in our DFT code (96 atoms): 54 s on 16 vCPUs (Intel Xeon).", "r²SCAN single points at the full cutoff, on the fine mesh with a search for lower electronic states, and on the coarse mesh, in our DFT code, 3 runs (96 atoms): 27 to 28 s each on one H100.", "single points in PBEsol, RPBE, optB86b-vdW, in our DFT code, 3 runs (96 atoms): 10 to 12 s each on one H100.", "relaxations of a reference crystal or molecule in each functional, in our DFT code, 8 runs (1 to 8 atoms): 6 to 21 s each on 8 vCPUs (AMD EPYC, AMD EPYC 9755, Intel Xeon Platinum 8488C).", "a search for single sites' forms with the learned potential PET-OMat-S 1.0, which only proposes structures, 2 runs (96 atoms): 69 to 73 s each on 4 vCPUs (AMD EPYC).", "r²SCAN relaxations of one site, in our DFT code, 2 runs (96 atoms): 29 to 30 s each on 8 vCPUs (AMD EPYC 9755)."]}